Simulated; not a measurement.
{"formula": "Ca2YTaO6", "space_group": "P2_1/c", "property": "Bader charges", "method": {"name": "r²SCAN, with Bader's analysis of the density", "program": "our DFT code", "known_error": "In our tests on over 100 crystals, our DFT code's and VASP's mean charges of an element differed by 0.01 e in the median, and by about 0.3 e at most, in perchlorates, where our DFT code's match a calculation with all the electrons."}, "notes": ["A Bader charge is not an oxidation state: in a salt it's usually smaller, and in an alloy it also counts how the atoms share the space.", "Our own script averages the atoms' charges, and gives any maximum of the density on a bond between two like atoms of a non-metal or metalloid to those atoms.", "The values leave out spin–orbit coupling.", "The remaining notes are on the crystal's structure and ground state.", "In a wide-gap oxide of Ti, V, Nb, Ta, Mo or W, the gap in r²SCAN is typically 0 to 15% below the measured edge of absorption, by our tests."], "values": {"mean_charges_e": {"Ca": 1.6, "Y": 2.22, "Ta": 3.01, "O": -1.4}, "mean_basin_volumes_Å3": {"Ca": 11.9, "Y": 12.1, "Ta": 8.9, "O": 14.3}}, "structure": {"cell": {"a": 5.585, "b": 5.814, "c": 9.792, "beta": 124.7}, "sites": [["Ca", "4e", 0.2613, 0.0537, 0.7465], ["Y", "2a", 0, 0, 0], ["Ta", "2d", 0.5, 0, 0.5], ["O", "4e", 0.1539, 0.0486, 0.2668], ["O", "4e", 0.2651, 0.6835, 0.0544], ["O", "4e", 0.3876, 0.215, 0.0659]], "relaxed_in": "r²SCAN", "starting_structure": "a calculated one from the Alexandria database"}, "ground_state": {"method": "r²SCAN", "program": "our DFT code", "energy_above_hull_meV_per_atom": 2, "magnetic_order": "none"}, "run_times": {"this_property": ["Our DFT code, r²SCAN single point with Bader charges (20 atoms, 150 k-points): 18 s on 16 vCPUs (AMD EPYC)."]}}